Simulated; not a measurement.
{"formula": "Mg2NiAg", "space_group": "P4/mmm", "property": "orbital make-up of the electronic states", "method": {"name": "r²SCAN, with Löwdin's projections of the states", "program": "our DFT code", "known_error": "In our tests on 61 crystals, our DFT code and VASP agreed within 0.05 eV on a centre and 1 point on a share nine times in ten, but another choice of orbitals often changes a share by 10 to 60% of itself, and typically moves a centre by 0.1 eV, or by 0.3 for an early metal's d and 0.7 for a metal's p."}, "notes": ["Our DFT code projects the states on free atoms' orbitals, made orthogonal by Löwdin's method, and our own script averages over energy, so counts and shares are approximate.", "A shell's centre is the mean energy of the middle 80% of its filled states, over all its element's atoms, and its marks are the means around their 10% and 90% points. Its count includes its share of the bonds, so a formally empty shell has one too.", "Energies are from the Fermi level, and states are counted down to −12 eV. A shell may have gaps between its marks, so its centre is a mean and needn't be a level. Weight in a distant band can pull a mark far out, and the centre too.", "Densities of states are of both spins, and are converged to about 5%, except beside narrow peaks and in dips. Those at the Fermi level are averaged over about 0.1 eV, so beside a steep edge they take in its tail."], "caution": "Some of these results are doubtful; see the notes after them.", "structure": {"cell": {"a": 4.497, "c": 3.149}, "sites": [["Mg", "2e", 0, 0.5, 0.5], ["Ni", "1a", 0, 0, 0], ["Ag", "1c", 0.5, 0.5, 0]], "relaxed_in": "r²SCAN", "starting_structure": "a calculated one from the Alexandria database"}, "values": {"filled_shells": {"Ni 3d": {"electrons_per_atom": 9.1, "centre_eV": -1.48, "lower_mark_eV": -2.2, "upper_mark_eV": -0.8}, "Ag 4d": {"electrons_per_atom": 9.9, "centre_eV": -5.69, "lower_mark_eV": -6.2, "upper_mark_eV": -5.0}}, "states_at_the_fermi_level_per_eV_per_atom": 0.43, "mean_states_per_eV_per_atom_in_ranges_from_the_fermi_level": {"−1.5 to 0 eV": 1.04, "−0.3 to 0 eV": 0.44, "0 to 0.3 eV": 0.42, "0 to 1.5 eV": 0.32}, "shares_at_the_fermi_level_percent": {"Ni 3d": 41, "Ag 4d": 2, "the rest": 57}, "states_at_the_fermi_level_per_eV_per_atom_of_its_element": {"Ni 3d": 0.7, "Ag 4d": 0.03}}, "ground_state": {"method": "r²SCAN", "program": "our DFT code", "energy_above_hull_meV_per_atom": 86, "magnetic_order": "ferromagnetic", "kind_of_order_is_decided_in_this_method": false}, "notes_on_the_results": {"notes": ["Within 1.5 eV of the Fermi level the density of states, per eV and atom and averaged over about 0.1 eV, is highest (2.43) at the lower end of that range. Within 1.5 eV of the Fermi level it is lowest (0.25) at +1.20 eV.", "The rest of the states lies in shells that aren't named, such as most elements' outer s, or in no orbital, as between the atoms. At the Fermi level it is so large that the named shells are a poor description. Most metals' empty p shells aren't projected on, so their neighbours' counts and shares take in part of that weight.", "The remaining notes are on the crystal's structure and ground state.", "Another structure of this formula, one built by analogy with a form of Mg₂PdAg, in space group P4/mmm too but with its atoms arranged differently, lies 42 meV per atom below the crystal.", "The magnetic order is undecided, since the lowest states are too close to rank with confidence. DFT often gives a metal weak moments that the real one lacks, so this one's may not be real."]}, "run_times": {"this_property": ["Our DFT code, r²SCAN single point with density of states, 2 runs (4 atoms, 704 k-points, 4,725-point k-mesh for the density of states, spin-polarised): 64 s to 5.7 min each on 4 vCPUs (Intel Xeon).", "Our DFT code, r²SCAN single point with density of states (4 atoms, 2,448 k-points, 4,725-point k-mesh for the density of states, spin-polarised): 35 s on 16 vCPUs (Intel Xeon).", "Together these used 36 vCPU-minutes."]}}